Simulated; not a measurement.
{"formula": "Zr10Si3Sb3", "space_group": "P-62m", "property": "relaxed structure and formation energy", "method": {"name": "r²SCAN", "program": "dft", "known_error": "On alloys and other crystals with few anions or none in our tests, it missed measured formation enthalpies by 0.05 eV per atom and volumes by 1.5% on average. Its competing phases and elements may have used any of our builds. Put on one zero, their energies agreed within 0.13 meV per atom in nine of ten, but about one magnetic run in fifty ended in another state."}, "notes": ["A learned potential took the relaxation's first steps, and DFT finished it. No distortion of lower symmetry was looked for, except any that an order of spins or orbitals brings, so the crystal may be unstable against one.", "The values with spin–orbit coupling rest on a further run, with no atom moved. All the others leave it out.", "The hull is built from a list of measured and predicted phases of these elements, in the same method. Most of those were relaxed by a learned potential and then loosely by DFT, which in a few left the potential's cell as it was.", "In our tests the cohesive energies of 22 transition metals missed by 0.4 eV per atom on average, and a compound carries its elements' errors in proportion.", "The states at the Fermi level are averaged over about 0.1 eV.", "A label such as Zr1 counts that element's sites, in the structure's order.", "The formation energy is relative to ω-Zr (lower in r²SCAN than its usual form), diamond Si and rhombohedral Sb.", "Our list of phases has no other structure of this formula, so none was compared."], "structure": {"cell": {"a": 8.252, "c": 5.665}, "sites": [["Zr", "3f", 0.2562, 0, 0], ["Zr", "3g", 0.7523, 0, 0.5], ["Zr", "4h", "1/3", "2/3", 0.2411], ["Si", "3f", 0.6171, 0, 0], ["Sb", "3g", 0.3944, 0, 0.5]], "relaxed_in": "r²SCAN", "before_relaxation": {"source": "a calculated one, made by putting other elements into a structure from the Materials Project or the Crystallography Open Database and relaxing it with the learned potential PET-OMat", "space_group": "P-62m", "cell": {"a": 8.252, "c": 5.674}, "sites": [["Zr", "3f", 0.2566, 0, 0], ["Zr", "3g", 0.7529, 0, 0.5], ["Zr", "4h", "1/3", "2/3", 0.2401], ["Si", "3f", 0.616, 0, 0], ["Sb", "3g", 0.3957, 0, 0.5]]}}, "values": {"formation_energy_eV_per_atom": -0.796, "energy_above_hull_meV_per_atom": 83, "cohesive_energy_eV_per_atom": 5.71, "band_gap_eV": 0.0, "states_at_fermi_level_per_eV_per_atom": 0.55, "unenhanced_sommerfeld_coefficient_mJ_per_K2_per_mol_of_atoms": 1.3, "density_g_per_cm3": 6.77, "volume_Å3_per_atom": 20.88, "magnetic_order": "none", "formation_energy_with_spin_orbit_eV_per_atom": -0.797, "band_gap_with_spin_orbit_eV": 0.0, "states_at_fermi_level_with_spin_orbit_per_eV_per_atom": 0.56, "dimensions_of_bonding": 3, "is_polar": false, "nearest_neighbours_Å": {"Zr–Zr": 2.73, "Zr–Si": 2.79, "Zr–Sb": 2.85}, "neighbours": {"Zr1": "3 Si (2 at 2.79 and 1 at 2.98 Å), 2 Sb at 3.05 Å and 10 Zr (4 at 3.40, 4 at 3.51 and 2 at 3.66 Å)", "Zr2": "3 Sb (2 at 2.85 and 1 at 2.95 Å), 2 Si at 3.04 Å and 10 Zr (4 at 3.49, 4 at 3.51 and 2 at 3.54 Å)", "Zr3": "8 Zr (2 at 2.73 to 2.93 and 6 at 3.40 to 3.49 Å), 3 Si at 2.91 Å and 3 Sb at 2.93 Å", "Si": "9 Zr at 2.79 to 3.04 Å and 2 Sb at 3.38 Å", "Sb": "9 Zr at 2.85 to 3.05 Å and 2 Si at 3.38 Å"}, "lowest_mixture_of_other_formulas": [{"formula": "Zr5Si2Sb", "space_group": "I4/mcm", "share_of_atoms": 0.5, "formation_energy_eV_per_atom": -0.895, "structure_is_from": "Alexandria"}, {"formula": "Zr5SiSb2", "space_group": "I4/mcm", "share_of_atoms": 0.5, "formation_energy_eV_per_atom": -0.864, "structure_is_by_analogy": true}], "energy_above_that_mixture_meV_per_atom": 83}, "notes_on_the_results": {"notes": ["No lower state came from starting with parallel or opposed spins."]}, "run_times": {"relaxation_and_ground_state": ["The learned potential PET-MAD, first guess at the structure, which DFT may not use (16 atoms): 11 s on 4 vCPUs (AMD EPYC).", "r²SCAN single point, 11 runs (16 atoms): from 12 s (175 k-points, light settings) to 98 s (175 k-points, spin-polarised, light settings) on 4 vCPUs, summing to 7.3 min.", "r²SCAN single point, 2 runs (32 atoms, spin-polarised, light settings): 37 s (100 k-points) and 59 s (126 k-points) on 16 vCPUs (AMD EPYC).", "r²SCAN relaxation (16 atoms, 175 k-points, 5 steps): 33 s on 4 vCPUs (AMD EPYC 9R45).", "r²SCAN single point with band energies (16 atoms, 175 k-points, bands at 78 k-points): 25 s on 16 vCPUs (Intel Xeon).", "r²SCAN single point with density of states (16 atoms, 80 k-points, 640-point k-mesh for the density of states): 34 s on 4 vCPUs (Intel Xeon 6975P-C).", "r²SCAN+SOC single point with density of states (16 atoms, 80 k-points, 640-point k-mesh for the density of states): 2.2 min on 4 vCPUs (Intel Xeon 6975P-C).", "Together these used 76 vCPU-minutes."]}}